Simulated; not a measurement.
{"material": "amorphous Hf₅₉La₃₀Si₁₁ oxide", "family": "amorphous high-κ oxides", "design": {"base": "Hf", "second": "La", "second_percent": 30, "third": "Si", "third_percent": 11, "fourth": null, "fourth_percent": 0, "nitrogen": 0}, "nominal_atomic_percent": {"Hf": 20.7, "La": 10.53, "O": 64.91, "Si": 3.86}, "method": "One cell of this glass, which learned potentials quenched from the melt and DFT then relaxed. One cell's values scatter about the glass's. Springs kept the hot anions from pairing. So fast a quench leaves more disorder than a real glass has, and the composition may really crystallise or unmix. VASP then calculated the cells in r²SCAN+rVV10 at one k-point, without spin. A cell counts as relaxed if no force is over 0.15 eV/Å. A learned potential proposes how the ions follow a strain or a field, and directions in which it slides are pinned. That can leave one cell's modulus a fifth too high. The moduli are Voigt's averages, an upper bound. Neighbours are counted within 1.32 times the cation's usual distance to its three nearest anions, and their means are over the cations. The mean bond length averages each kind of bond's median. The formation energy is from the elements' crystals and molecules, whose runs had their own cutoff and k-meshes, with no correction. The electrons' responses are plain r²SCAN's. The spectrum is of independent electrons on a finer mesh, with the empty bands raised by HSE06's shift. Tauc's line is fitted where α is 30,000 to 200,000 per cm, and no gap is given where it ends well below the cells' lowest transitions. The index is at 633 nm, from ε∞ in a finite field, with that spectrum's dispersion.", "check_against_measurements": {"summary": "Against measurements on dense films and bulk glasses of oxides and oxynitrides, this method's mean error, and its root-mean-square error in a change, were: density 1% low and 5% (45 cases); Young's modulus 18% low and 21% (29 cases); index 1% high and 3% (34 cases); dielectric constant κ 3% low and 37% (76 cases); Tauc gap 13% low and 23% (31 cases, and 1 with no value). Over amorphous materials of all sorts, they were 1% high and 2% for 50 bond lengths, and 1% high and 13% for 53 coordination numbers. No formation energy or thermal conductivity was compared.", "properties": {"density": {"bar": "met", "least_change_taken_as_resolved": "12%"}, "Young's modulus": {"bar": "missed, with an error in a change of 21% (23% among films), against a bar of 11% and 64% for predicting no change", "least_change_taken_as_resolved": "26%"}, "refractive index": {"bar": "missed, with an error in a change of 4.1% among films, against a bar of 3.5% and 19% for predicting no change", "least_change_taken_as_resolved": "7%"}, "dielectric constant κ": {"bar": "missed, with an error in a change of 37% (45% among films), against a bar of 15% and 90% for predicting no change", "least_change_taken_as_resolved": "57%"}, "Tauc gap": {"bar": "missed, with an error in a change of 23%, against a bar of 9% and 39% for predicting no change", "least_change_taken_as_resolved": "26%"}, "mean bond length": {"bar": "missed, with an error in a change of 2.7% among films, against a bar of 2% and 22% for predicting no change", "least_change_taken_as_resolved": "4%"}, "mean coordination number": {"bar": "missed, with an error in a change of 13% (15% among films), against a bar of 10% and 69% for predicting no change", "least_change_taken_as_resolved": "17%"}}}, "known_limit": "In the comparison with measurements, five of nine films with much La or Zr had a calculated κ of 1.6 to 1.8 times the measured one, though two of LaLuO₃ had a third too little. So a rise in κ that comes from adding either may not be real.", "atoms_in_the_cell": {"Hf": 20, "La": 10, "O": 63, "Si": 4}, "density_g_per_cm3": 7.698, "youngs_modulus_gpa": 105.257, "mean_coordination": 6.412, "mean_bond_length_angstrom": 2.203, "formation_energy_ev_per_atom": -3.668, "static_dielectric_constant": 18.248, "refractive_index": 2.016, "tauc_gap_ev": 5.573, "bulk_modulus_gpa": 85.8, "shear_modulus_gpa": 40.623, "electronic_dielectric_constant": 3.957, "hse06_gap_between_levels_at_gamma_ev": 5.447, "failures": [], "structure_from_the_learned_potential": {"cubic_cell_side_angstrom": 11.06, "positions_angstrom": {"Hf": [[5.914, 10.534, 9.522], [2.554, 4.624, 3.503], [1.488, 7.212, 4.896], [8.152, 5.087, 1.314], [4.62, 2.384, 1.043], [4.003, 4.617, 6.456], [5.748, 3.768, 3.512], [7.886, 3.383, 6.398], [3.779, 8.669, 3.0], [2.994, 1.377, 3.696], [4.675, 8.032, 7.522], [9.324, 0.546, 1.941], [10.74, 8.359, 7.343], [9.669, 9.244, 4.235], [9.776, 5.792, 4.417], [6.488, 6.841, 4.218], [2.409, 10.33, 5.966], [6.989, 9.369, 2.06], [7.65, 7.966, 6.977], [1.923, 10.497, 1.139]], "La": [[0.62, 6.845, 1.599], [5.431, 7.006, 11.05], [9.959, 0.821, 8.579], [7.482, 2.495, 10.407], [10.339, 5.366, 8.96], [10.739, 2.14, 4.72], [2.199, 8.278, 9.746], [0.271, 2.816, 1.02], [6.224, 0.364, 4.658], [9.345, 8.617, 10.648]], "O": [[2.932, 1.386, 1.472], [6.694, 2.683, 4.984], [1.504, 0.855, 5.024], [2.708, 3.529, 7.525], [0.63, 5.328, 3.915], [7.672, 6.881, 0.69], [5.025, 1.796, 3.045], [2.57, 6.866, 3.083], [0.639, 9.178, 5.697], [2.398, 10.613, 10.205], [6.621, 3.434, 1.46], [9.134, 9.5, 1.838], [3.087, 6.32, 10.832], [2.617, 5.616, 5.4], [3.066, 8.548, 4.955], [5.932, 4.119, 7.381], [8.193, 4.423, 8.206], [5.563, 7.536, 2.485], [10.424, 6.666, 10.757], [5.376, 9.911, 3.204], [2.143, 1.928, 9.575], [5.312, 5.322, 4.856], [4.317, 0.391, 8.632], [5.843, 7.95, 5.8], [0.645, 8.995, 0.525], [2.589, 10.405, 3.08], [4.027, 0.313, 5.245], [9.263, 4.04, 11.042], [8.096, 6.528, 5.517], [1.543, 2.843, 3.268], [9.395, 1.173, 11.025], [9.7, 5.657, 2.376], [5.614, 1.129, 10.937], [9.763, 0.103, 3.994], [8.859, 1.758, 6.689], [7.817, 8.511, 3.792], [0.319, 0.517, 1.612], [9.731, 2.44, 2.596], [6.713, 9.38, 0.053], [0.823, 7.12, 8.336], [1.776, 0.291, 7.666], [3.701, 3.3, 4.714], [3.293, 8.845, 1.087], [9.108, 7.478, 8.296], [7.554, 0.526, 9.063], [0.108, 3.004, 8.242], [1.527, 4.385, 9.832], [6.54, 6.667, 8.212], [7.303, 5.189, 3.256], [7.374, 0.248, 2.459], [2.982, 9.032, 7.499], [10.59, 9.734, 8.814], [10.882, 7.793, 3.613], [3.979, 6.215, 7.664], [4.199, 4.271, 2.315], [3.856, 3.715, 10.805], [1.788, 4.675, 1.302], [6.41, 4.835, 10.068], [9.375, 4.071, 5.315], [6.459, 9.373, 7.843], [10.793, 6.69, 5.976], [4.676, 8.562, 9.508], [9.063, 9.208, 6.182]], "Si": [[6.679, 5.079, 8.508], [1.663, 3.181, 8.663], [2.744, 0.518, 8.948], [2.688, 4.781, 10.982]]}}, "structure_relaxed_by_dft": {"cubic_cell_side_angstrom": 10.945, "positions_angstrom": {"Hf": [[5.796, 10.375, 9.437], [2.526, 4.585, 3.501], [1.382, 7.07, 5.031], [8.017, 5.041, 1.149], [4.552, 2.348, 1.004], [3.965, 4.519, 6.414], [5.747, 3.625, 3.438], [7.82, 3.632, 6.296], [3.744, 8.506, 3.146], [3.005, 1.424, 3.72], [4.466, 8.03, 7.356], [9.177, 0.511, 1.997], [10.43, 8.447, 7.106], [9.78, 9.042, 4.105], [9.394, 5.744, 4.111], [6.354, 6.681, 4.173], [2.35, 10.321, 5.95], [7.031, 8.979, 2.059], [7.455, 7.81, 6.906], [1.893, 10.359, 1.271]], "La": [[0.828, 6.879, 1.603], [5.295, 6.993, 10.867], [9.971, 0.851, 8.449], [7.468, 2.365, 10.238], [10.323, 5.325, 8.691], [10.539, 2.056, 4.72], [1.943, 8.194, 9.544], [0.264, 2.767, 1.073], [6.286, 0.304, 4.671], [9.313, 8.556, 10.521]], "O": [[2.858, 1.377, 1.487], [6.676, 2.676, 4.974], [1.539, 0.999, 5.058], [2.86, 3.315, 7.538], [0.527, 5.535, 3.822], [7.663, 6.946, 0.672], [5.033, 1.691, 2.989], [2.743, 6.679, 3.224], [0.463, 9.458, 5.655], [2.397, 10.459, 10.209], [6.568, 3.343, 1.431], [9.127, 9.307, 1.925], [2.985, 6.317, 10.681], [2.409, 5.349, 5.445], [3.008, 8.408, 5.143], [5.866, 4.154, 7.412], [8.138, 4.477, 8.195], [5.502, 7.277, 2.377], [10.804, 6.784, 10.286], [5.567, 9.408, 3.473], [2.008, 1.89, 9.638], [5.166, 5.18, 4.725], [4.23, 0.444, 8.577], [5.721, 7.786, 5.708], [0.555, 9.018, 0.477], [2.73, 10.317, 3.189], [4.058, 0.293, 5.268], [9.226, 4.029, 10.842], [7.735, 6.047, 5.704], [1.449, 2.875, 3.276], [9.406, 1.101, 10.93], [9.655, 5.678, 2.095], [5.571, 1.114, 10.778], [9.426, 0.066, 4.061], [8.751, 1.975, 6.762], [8.079, 7.79, 3.647], [0.31, 0.483, 1.895], [9.486, 2.429, 2.582], [6.52, 9.252, 0.116], [0.832, 7.001, 7.296], [1.658, 0.404, 7.673], [3.691, 3.192, 4.692], [3.104, 8.63, 1.258], [8.998, 7.394, 8.177], [7.559, 0.329, 9.035], [0.171, 3.002, 8.04], [1.531, 4.38, 9.652], [6.368, 6.667, 8.326], [7.383, 5.065, 3.225], [7.244, 0.04, 2.384], [2.805, 9.104, 7.548], [10.601, 9.582, 8.726], [0.54, 8.301, 3.382], [3.844, 6.194, 7.53], [4.135, 4.102, 2.296], [3.867, 3.734, 10.637], [1.788, 4.625, 1.271], [6.479, 4.821, 10.139], [9.442, 4.111, 5.239], [6.244, 9.271, 7.68], [10.189, 7.202, 5.277], [4.495, 8.525, 9.384], [8.726, 9.155, 6.064]], "Si": [[6.632, 5.081, 8.55], [1.695, 3.1, 8.584], [2.668, 0.505, 8.952], [2.658, 4.758, 10.827]]}}, "run_times": ["melt and quench on the learned potential PET-MAD-S 1.6 (with VASP's single points, to correct its pressure), 6 runs (97 to 102 atoms): 4,172 to 11,183 s each on 4 vCPUs (AMD EPYC, Intel Xeon).", "r²SCAN+rVV10 relaxation in VASP, 6 runs (97 to 102 atoms): 709 to 2,314 s each on 16 vCPUs (AMD EPYC, Intel Xeon).", "r²SCAN response to a field in VASP, 4 runs (97 to 102 atoms): 1,216 to 4,374 s each on 16 vCPUs (AMD EPYC, Intel Xeon).", "r²SCAN+rVV10 force constants in VASP, 4 runs (97 to 102 atoms): 734 to 1,434 s each on 16 vCPUs (AMD EPYC, Intel Xeon).", "r²SCAN+rVV10 elastic constants in VASP, 6 runs (97 to 102 atoms): 1,402 to 3,711 s each on 16 vCPUs (AMD EPYC).", "HSE06 levels in VASP, 4 runs (97 to 102 atoms): 359 to 520 s each on 16 vCPUs (AMD EPYC).", "r²SCAN optical spectrum in VASP, 4 runs (97 to 102 atoms): 882 to 1,553 s each on 16 vCPUs (AMD EPYC)."]}